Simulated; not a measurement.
{"formula": "Ca3Fe2W2O12", "space_group": "R3m", "property": "magnetic ground state among collinear orders", "method": {"name": "r²SCAN+U (U = 2.5 eV on Fe and 3 eV on W)", "program": "dft", "known_error": "On oxides and halides with a U in our tests, it told rightly whether a magnet has a net moment or is an antiferromagnet in 158 of 184, missed measured ordered moments by 0.3 μB on average, and gave an order to 10 of 11 that really have none. Its competing phases and elements may have used any of our builds. Put on one zero, their energies agreed within 0.13 meV per atom in nine of ten, but about one magnetic run in fifty ended in another state."}, "notes": ["The moments are spins alone, and a site's is that within a sphere whose radius is about 0.4 of its atom's shortest bond.", "A label such as Fe1 counts that element's sites, in the structure's order.", "The values with spin–orbit coupling rest on a further run, with no atom moved and the spins started along c. All the others leave it out.", "In our tests on oxides, the gap in r²SCAN with a U missed measured ones by 0.5 eV on average, and was about as often too wide as too narrow."], "caution": "Some of these results are doubtful; see the notes after them.", "values": {"magnetic_order": "antiferromagnetic", "kind_of_order_is_decided_in_this_method": true, "net_moment_μB_per_formula_unit": 0.0, "site_moments_μB": {"Fe1": [4.02, -4.02], "Fe2": [3.93, -3.93], "O1": [0.07, -0.07], "O2": [0.08, -0.08], "O3": [0.06, -0.06], "O4": [0.11, -0.11]}, "with_spin_orbit": {"sizes_of_spin_moments_μB": {"Fe": 3.97}}, "without_it_on_the_same_k_points": {"sizes_of_spin_moments_μB": {"Fe": 3.97}}, "list_of_orders": [{"order": "the ground state's order (spins opposed in 1/3 of the Fe1–Fe2 pairs at 5.38 Å and 1/3 at 5.62 Å)", "energy_meV_per_magnetic_atom": -32}, {"order": "spins opposed in all of the Fe1–Fe2 pairs at 5.38 Å and all at 5.62 Å", "energy_meV_per_magnetic_atom": -29}, {"order": "spins opposed in 2/3 of the Fe1–Fe2 pairs at 5.38 Å and 1/3 at 5.62 Å", "energy_meV_per_magnetic_atom": -23}, {"order": "spins opposed in 1/3 of the Fe1–Fe2 pairs at 5.38 Å and 2/3 at 5.62 Å", "energy_meV_per_magnetic_atom": -20}, {"order": "parallel spins", "energy_meV_per_magnetic_atom": 0}]}, "structure": {"cell": {"a": 5.48, "c": 27.002}, "sites": [["Ca", "3a", 0, 0, 0], ["Ca", "3a", 0, 0, 0.2501], ["Ca", "3a", 0, 0, 0.5013], ["Fe", "3a", 0, 0, 0.3835], ["Fe", "3a", 0, 0, 0.8781], ["W", "3a", 0, 0, 0.1293], ["W", "3a", 0, 0, 0.6346], ["O", "9b", 0.1665, 0.8335, 0.0943], ["O", "9b", 0.1658, 0.8342, 0.3388], ["O", "9b", 0.1654, 0.8346, 0.5935], ["O", "9b", 0.1773, 0.8227, 0.8444]], "relaxed_in": "r²SCAN+U (U = 2.5 eV on Fe and 3 eV on W)", "starting_structure": "a calculated one from the Materials Project"}, "ground_state": {"method": "r²SCAN+U", "program": "dft", "energy_above_hull_meV_per_atom": 119}, "notes_on_the_results": {"notes": ["By their coarse meshes of k-points, the list's energies can be several meV off.", "Another structure of this formula, one from the Materials Project in space group Pm, lies 50 meV per atom below the crystal.", "Spins are opposed in 1/3 of the Fe1–Fe2 pairs at 5.38 Å and in 2/3 of the Fe1–Fe1 pairs at 5.48 Å. The spins form alternating (012) layers, 4.5 Å apart.", "This is the lowest state found from nine collinear starts. The list's distances and energies, per Fe, are from rougher runs with fewer k-points, on the structure relaxed from parallel spins. With the full k-points, and relaxed only where that promised a gain, this state lies 32 meV per Fe below parallel spins. Relaxing this order promised next to no gain, so its structure is the one to which the parallel start relaxed. The list leaves out further states, from −17.6 up."]}}